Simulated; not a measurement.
{"formula": "Sr2NF", "space_group": "Fd-3m", "property": "point defect", "of": {"defect": "F on N's site"}, "method": {"name": "HSE06 supercell at one k-point, with the atoms held where r²SCAN left them after a search in PBEsol, and corrected for its size", "program": "VASP 6.6.1, with our DFT code for the band gap and the permittivities, and pydefect 0.10.1 for the correction", "known_error": "This sort of defect wasn't checked systematically, but donors' levels deeper than 0.1 eV were 0.3 eV from measured ones on average, and anion vacancies' 0.5 eV."}, "notes": ["Charges from +2 to 0 were calculated, in a supercell of 64 atoms whose images lie 10.6 Å apart. There, at one mean-value k-point, away from Γ, VASP relaxed nine defect structures with PBEsol, and then, with r²SCAN, the best at each charge that the defect held. A relaxation stops, often at its first step in the second functional, once it is predicted to gain under 4 meV more in the first or 8 meV in the second, and that gain is counted. One that runs out of steps may have up to 50 meV left. The size correction (after Kumagai and Oba) uses a static permittivity of 21.", "Only the nearest neighbours are listed, so longer bonds may be left out.", "The remaining notes are on the crystal's structure and ground state.", "The gap in r²SCAN is typically 20 to 30% too narrow, by our tests."], "caution": "Some of these results are doubtful; see the notes after them.", "structure": {"origin_choice": 2, "cell": {"a": 10.644}, "sites": [["Sr", "32e", 0.2411, 0.2411, 0.2411], ["N", "16c", 0, 0, 0], ["F", "16d", 0.5, 0.5, 0.5]], "relaxed_in": "r²SCAN", "starting_structure": "a calculated one from the Open Quantum Materials Database"}, "values": {"host_band_gap_eV": 2.45, "stable_charges": [2, 0], "further_charges_may_be_stable": true, "transition_levels": [{"charges": "+2/0", "above_valence_band_eV": 1.8, "below_conduction_band_eV": 0.65}]}, "ground_state": {"method": "r²SCAN", "program": "our DFT code", "energy_above_hull_meV_per_atom": 0, "magnetic_order": "none"}, "notes_on_the_results": {"notes": ["VASP then ran HSE06 on three of the defect's structures and on the perfect cell, with the atoms held. Those are the states that were stable in r²SCAN or might become so, and the hybrid hasn't tested any other charge. The valence-band top is the perfect cell's highest level, moved by r²SCAN's step from its k-point to the true top, and the gap of 2.4 eV is HSE06's by our DFT code.", "As the Fermi level rises through the gap, the defect's charge goes from +2 to 0. (+2/0) lies 1.80 eV above the valence-band top and 0.65 eV below the conduction-band bottom. It takes more than one electron at once (negative U), and there the charge +1 lies 0.33 eV higher. No negative state was found to be stable in the gap.", "Counting from the valence-band top, the study from r²SCAN's energies, in the same gap, has (+2/0) at 1.86 eV.", "At a charge of +2, it has 6 Sr at 2.71 Å, where N had 6 Sr at 2.57 Å. At a charge of 0, it has 6 Sr at 2.56 to 3.00 Å, where N had 6 Sr at 2.57 Å, and 2 F atoms have moved 2.2 Å off their sites.", "No run was made at a negative charge, since the search stops where PBEsol shows no level of the defect's own for more electrons, so such a state isn't ruled out.", "HSE06 often makes so wide a gap too narrow, by a few tenths of an eV or, in the widest, by over 2 eV, so levels may lie further from one edge or both than is given, and one just inside the true gap may be missed.", "Another form of this crystal is 2 meV per atom lower, so this one may be unstable to a distortion that this supercell can't hold."]}, "run_times": {"this_property": ["Our DFT code, r²SCAN single point (16 atoms, 3×3×3 k-mesh): 6 s on 4 vCPUs (AMD EPYC).", "Our DFT code, HSE06 single point with band energies (16 atoms, 3×3×3 k-mesh, bands at 2 k-points): 37 s on 16 vCPUs (AMD EPYC).", "Our DFT code, r²SCAN single point with band energies (16 atoms, 4×4×4 k-mesh, bands at 4 k-points): 9 s on 4 vCPUs (AMD EPYC).", "Our DFT code, r²SCAN DFPT Γ-point phonons, permittivity and Born charges with their ground state (16 atoms, 4×4×4 k-mesh, further k-points of its own for the field's response): 23 s on 16 vCPUs (AMD EPYC).", "pydefect, finite-size charge corrections, 9 runs: 2 to 4 s each on 4 vCPUs (AMD EPYC), summing to 25 s.", "Its runs, timed or not, include those on the perfect crystal, and the semilocal search for the defect's structures."]}}